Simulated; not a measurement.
{"formula": "AgAlSiO4", "space_group": "R3c", "property": "refractive index and optical absorption", "method": {"name": "r²SCAN by independent particles, moved to HSE06's gap, without excitons, local fields, phonons or spin–orbit coupling", "program": "dft", "known_error": "In our tests on 54 crystals with direct gaps over 1.2 eV, it missed the refractive index measured below the gap by 3% on average, while Abbe numbers were about a quarter too high, and absorption near the edge was often only half the measured."}, "notes": ["The remaining notes are on the crystal's structure and ground state.", "r²SCAN puts Cu's and Ag's filled d levels too high, so such a compound's gap is typically 0.8 to 1.5 eV too narrow, and can close."], "caution": "Some of these results are doubtful; see the notes after them.", "structure": {"cell": {"a": 12.929, "c": 15.785}, "sites": [["Ag", "18b", 0.0084, 0.5029, 0], ["Al", "18b", -0.0002, 0.2461, 0.0012], ["Si", "18b", 0.0008, 0.2505, 0.5011], ["O", "18b", 0.0345, 0.361, 0.5665], ["O", "18b", 0.0354, 0.3632, 0.073], ["O", "18b", 0.099, 0.2098, 0.5006], ["O", "18b", 0.1922, 0.3965, 0.1966]], "relaxed_in": "r²SCAN", "starting_structure": "a calculated one from the Materials Project"}, "values": {"refractive_index_at_long_wavelengths": 1.5, "electronic_permittivity": 2.26, "refractive_index_at_589_nm": 1.52, "refractive_index_at_589_nm_by_polarisation": {"across c": 1.51, "along c": 1.53}, "birefringence_at_long_wavelengths": 0.013, "birefringence_at_589_nm": 0.015, "abbe_number": 54, "onset_of_direct_absorption_at_1_per_μm_eV": 5.37, "onset_above_band_gap_eV": 1.14, "onset_of_direct_absorption_at_10_per_μm_eV": 7.2, "direct_absorption_at_589_nm_per_μm": 0, "efficiency_of_an_ideal_solar_cell_0.5_μm_thick_by_direct_absorption_percent": 0.0}, "ground_state": {"method": "r²SCAN", "program": "dft", "energy_above_hull_meV_per_atom": 68, "magnetic_order": "none"}, "notes_on_the_results": {"notes": ["Every transition is moved up by 1.24 eV, which makes the least direct gap 4.23 eV, as in HSE06. That is also its band gap.", "The transition across r²SCAN's least direct gap, at Γ, is weak: its Kane energy 2|p|²/m is 0.06 eV, as a mean over polarisations (0.00 across c and 0.17 along c). The first transition at that point whose mean Kane energy is 1 eV or more lies 3.04 eV higher.", "Direct absorption that is under 1 per μm, but can still matter in a thick piece, begins at the least direct gap of 4.23 eV.", "Some polarisation reaches 1 per μm at 5.00 eV, and at 5.46 eV all of them do, a spread of 0.45 eV. By axis, it is first reached at 5.46 eV across c and 5.00 eV along c. In between, the strongest absorption falls back to 1.1 per μm, at 5.45 eV.", "Up to 11 eV, the mean ε₂, smoothed by 0.1 eV, has peaks of 1.5 at 8.9 eV and 1.6 at 9.7 eV.", "Spin–orbit coupling, which is left out, narrows the band gap by 0.10 eV, and may move the onsets by as much.", "The onsets share the error of HSE06's gap. In our tests on crystals other than halides to which it gave 4 to 6 eV, HSE06 missed 14 measured band gaps by 0.4 eV on average, nearly always too narrow, and 28 edges of absorption by as much, either way."]}, "run_times": {"this_property": ["HSE06 single point with band energies (42 atoms, 3×3×3 k-mesh, bands at 3 k-points): 62 s on 32 vCPUs (AMD EPYC).", "r²SCAN single point with independent-particle optics (42 atoms, 3×3×3 k-mesh, 300 bands, k·p interpolation between the k-points): 5.9 min on 4 vCPUs (Intel Xeon).", "r²SCAN single point with independent-particle optics (42 atoms, 3×3×3 k-mesh, 1 k-point for the optics, 72 empty bands): 27 s on 16 vCPUs (Intel Xeon).", "Together these used 64 vCPU-minutes."]}}